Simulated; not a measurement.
{"formula": "FrPbCl3", "space_group": "P4/mbm", "property": "spin–orbit splittings at the band edges", "method": {"name": "r²SCAN with spin–orbit coupling", "program": "dft", "known_error": "In our tests on 11 semiconductors with no atom heavier than tellurium, r²SCAN's split-off energies were typically 5% under the measured ones (in Carrier and Wei, arXiv:cond-mat/0403409), while its gaps are usually too narrow, and its spin splittings have had only one test against measurement (Sakano et al., arXiv:1205.3005)."}, "notes": ["The bands, and so the gap, were made self-consistent with spin–orbit coupling, with no atom moved.", "The crystal has an inversion, which with time reversal keeps every level twofold, so no band's spins are split.", "The remaining notes are on the crystal's structure and ground state.", "Nearly all the compounds of Fr from which the hull is built are copies of like elements' compounds, so a missing competing phase is likelier than usual.", "Without spin–orbit coupling, the gap in r²SCAN+rVV10 of a halide of Tl or Pb is typically about 10% too narrow.", "With spin–orbit coupling a gap in r²SCAN+rVV10 is usually too narrow, so it needn't be nearer the real one than the gap without."], "structure": {"cell": {"a": 7.863, "c": 5.714}, "sites": [["Fr", "2c", 0, 0.5, 0.5], ["Pb", "2a", 0, 0, 0], ["Cl", "2b", 0, 0, 0.5], ["Cl", "4g", 0.1997, 0.6997, 0]], "relaxed_in": "r²SCAN+rVV10", "starting_structure": "a guess, made by putting other elements into another crystal's structure, with its cell estimated from like compounds, by learned potentials and a fit to DFT's volumes"}, "values": {"r²SCAN_gap_without_the_coupling_eV": 2.52, "r²SCAN_gap_with_the_coupling_eV": 1.39, "valence_top_at": "Z", "conduction_bottom_at": "Z", "valence_spin_splitting_meV": 0, "valence_spin_splitting_coefficient_α_eV_Å": 0, "conduction_spin_splitting_meV": 0, "conduction_spin_splitting_coefficient_α_eV_Å": 0}, "ground_state": {"method": "r²SCAN+rVV10", "program": "dft", "energy_above_hull_meV_per_atom": 2, "magnetic_order": "none"}, "notes_on_the_results": {"notes": ["Without the coupling, the conduction edge at Z has three levels within 167 meV. With it, the second pair of levels there lies 1.40 eV higher than the first, and the third 1.73 eV higher. The closest fit to one threefold level has a split-off energy of 1.56 eV. That doesn't count as a value, since without the coupling another level lies 842 meV higher, and the coupling here may be strong enough to mingle the two.", "Without the coupling, the valence edge isn't a threefold level that lies clear of the other bands, so it gets no split-off energy."]}, "run_times": {"this_property": ["r²SCAN single point, 2 runs (10 atoms): 10 s (24 k-points) and 24 s (175 k-points) on 4 vCPUs (Intel Xeon).", "r²SCAN single point with band energies, 2 runs (10 atoms, 24 k-points): 17 s (bands at 12 k-points) and 26 s (bands at 39 k-points) on 4 vCPUs (Intel Xeon).", "r²SCAN+SOC single point with band energies (10 atoms, 24 k-points, with a search for the band edges over many further k-points): 3.4 min on 16 vCPUs (Intel Xeon).", "Together these used 60 vCPU-minutes."]}}